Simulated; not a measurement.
{"formula": "Ag2SnF6", "space_group": "P4_2/mnm", "property": "Seebeck coefficient against doping and temperature", "of": {"carriers": "holes"}, "method": {"name": "Boltzmann equation at a constant relaxation time, on r²SCAN's bands with spin–orbit coupling", "program": "The DFT code and BoltzTraP2 26.3.1", "known_error": "In our only tests with gaps over 1 eV in r²SCAN, on three oxides and TiCoSb, whose gaps reach 2.2 eV, it fell short of all 14 measured coefficients, typically by a third. Our checks add no k-points between the lines that a note describes, so a value can occasionally be off by several times what they show, above all where many bands cross near an edge, as in a supercell."}, "notes": ["Each mass is that of one parabolic band with as many holes and the same conductivity or Seebeck coefficient.", "The values without an axis are for grains of all orientations side by side.", "While one sign of carrier conducts, the coefficient depends on how the relaxation time changes with energy, and not on its length. The second set of values has scattering in proportion to the density of states, which in doped crystals missed measurements by more, nearly always falling short, and sometimes had the wrong sign.", "Doping only moves the Fermi level in the static crystal's bands, which is crude at 10²¹ per cm³. Phonon drag and polarons are left out, and whether the crystal can be so doped or so heated isn't calculated.", "The remaining notes are on the crystal's structure and ground state.", "r²SCAN puts Cu's and Ag's filled d levels too high, so such a compound's gap is typically 1 to 2 eV too narrow, and can close."], "caution": "Some of these results are doubtful; see the notes after them.", "values": {"net_doping_per_cm3": [1e+18, 1e+19, 1e+20, 1e+21], "seebeck_coefficient_microvolt_per_K": {"300 K": [798, 600, 401, 202], "600 K": [840, 642, 443, 243], "900 K": [854, 665, 467, 267]}, "seebeck_coefficient_with_scattering_by_density_of_states_microvolt_per_K": {"300 K": [799, 601, 402, 204], "600 K": [839, 641, 442, 242], "900 K": [250, 653, 463, 263]}, "seebeck_coefficient_by_axis_microvolt_per_K": {"a": {"300 K": [804, 606, 407, 207], "600 K": [843, 644, 446, 245], "900 K": [858, 666, 468, 268]}, "c": {"300 K": [753, 555, 356, 155], "600 K": [811, 612, 414, 216], "900 K": [809, 654, 456, 258]}}, "conductivity_over_relaxation_time_1e18_per_ohm_m_s": {"300 K": [0.0037, 0.037, 0.37, 3.5], "600 K": [0.0025, 0.025, 0.25, 2.4], "900 K": [0.0018, 0.018, 0.18, 1.7]}, "conductivity_over_relaxation_time_by_axis_1e18_per_ohm_m_s": {"a": {"300 K": [0.0049, 0.049, 0.49, 4.7], "600 K": [0.0034, 0.034, 0.34, 3.3], "900 K": [0.0025, 0.025, 0.25, 2.4]}, "c": {"300 K": [0.0013, 0.013, 0.13, 1.0], "600 K": [0.00064, 0.0064, 0.063, 0.57], "900 K": [0.00042, 0.0042, 0.041, 0.39]}}, "undoped_seebeck_coefficient_microvolt_per_K": {"900 K": -855}, "undoped_seebeck_coefficient_with_scattering_by_density_of_states_microvolt_per_K": {"900 K": -879}, "undoped_seebeck_coefficient_by_axis_microvolt_per_K": {"a": {"900 K": -828}, "c": {"900 K": -910}}, "undoped_conductivity_over_relaxation_time_1e18_per_ohm_m_s": {"900 K": 0.00069}, "undoped_conductivity_over_relaxation_time_by_axis_1e18_per_ohm_m_s": {"a": {"900 K": 0.0007}, "c": {"900 K": 0.00069}}, "undoped_carriers_of_each_sign_per_cm3": {"900 K": 1.3e+16}, "fermi_level_below_the_valence_band_top_eV": {"300 K": [-0.2, -0.14, -0.08, -0.01], "600 K": [-0.43, -0.31, -0.19, -0.07], "900 K": [-0.68, -0.5, -0.32, -0.14]}, "conductivity_mass_in_electron_masses": {"300 K": [7.6, 7.6, 7.7, 8.2], "600 K": [11, 11, 11, 12], "900 K": [16, 16, 16, 16]}, "seebeck_mass_in_electron_masses": {"300 K": [11, 11, 11, 9.7], "600 K": [7.3, 7.3, 7.3, 6.9], "900 K": [5.9, 5.9, 5.8, 5.6]}, "highest_power_factor_over_relaxation_time_1e10_W_per_m_K2_s": {"300 K": 14, "600 K": 14, "900 K": 12}, "doping_at_that_power_factor_per_cm3": {"300 K": 1e+21, "600 K": 1e+21, "900 K": 1e+21}, "seebeck_coefficient_at_that_power_factor_microvolt_per_K": {"300 K": 202, "600 K": 243, "900 K": 267}, "gap_of_these_bands_eV": 1.66}, "structure": {"cell": {"a": 5.289, "c": 10.532}, "sites": [["Ag", "4e", 0, 0, 0.3382], ["Sn", "2a", 0, 0, 0], ["F", "4f", 0.2639, 0.2639, 0], ["F", "8j", 0.3186, 0.3186, 0.3628]], "relaxed_in": "r²SCAN", "starting_structure": "a calculated one from the Alexandria database"}, "ground_state": {"method": "r²SCAN", "program": "dft", "energy_above_hull_meV_per_atom": 9, "magnetic_order": "none"}, "notes_on_the_results": {"notes": ["The undoped crystal's own electrons and holes change the coefficient by 10 μV/K or more up to 10¹⁸ per cm³ at 900 K, and the second set's often at heavier doping and lower temperature too. Those values hang on the gap, and on giving electrons and holes the same relaxation time. r²SCAN usually makes a gap too narrow. HSE06 gives these bands a gap of 3.17 eV.", "The holes are so heavy that they may hop rather than move in bands, which the calculation assumes.", "The bands have a gap of 1.66 eV, against a gap of 1.72 eV without spin–orbit coupling.", "Within 0.3 eV of their top, the valence bands have maxima at a point near k = (0.4, 0.04, 0) (one valley), at X (2 valleys, 0.02 eV lower), at R (2 valleys, 0.14 eV lower), at X (2 valleys, 0.17 eV lower) and further off at other points. Here k is in the reciprocal axes of the conventional cell. Valleys with a barrier of under 15 meV between them count as one. Where two bands cross, the interpolation can make the crossing look like a valley.", "The sums count the calculated bands' states within 1.2 eV of the band edges, with BoltzTraP2's limit on the Fermi function's argument (fd._FD_XMAX) set to 60. For the second set, our script finds the mean squared velocity at each energy in bins of 0.005 meV, on up to eight randomly shifted k-meshes.", "BoltzTraP2 interpolated the bands from 423 k-points that symmetry leaves distinct, and misses further points near the edges by about 1 meV. The crystal's lattice planes lie up to 10.5 Å apart, so each k-point near a band edge was put on a line of 16 across the zone, at right angles to those planes. As a check, the sums were repeated with lines of half as many, and with a Fourier series that is smoother from one line to the next, each time with other random shifts. That changes the given tables of Seebeck coefficients and conductivities by 2% or less, with a coefficient's size taken as at least 86 μV/K and at most 500.", "The undoped values hang on the gap, and the coefficient above all on the assumption that electrons and holes have the same relaxation time. At 900 K they hold only for a perfect crystal, since a real one's defects can outnumber so few carriers. At 300 and 600 K so few carriers cross the gap that they aren't given.", "The highest power factor is sought among the dopings of 10¹⁷ to 10²¹ per cm³ that give the coefficient the carriers' own sign, and leave the Fermi level within 0.5 eV of the gap. At 300, 600 and 900 K it is still rising at one of those limits.", "The remaining notes are on the crystal's structure and ground state.", "The crystal lies 9 meV per atom above another structure of this formula, one from our own calculations in space group C2/m."]}, "run_times": {"this_property": ["r²SCAN+SOC single point with band energies, 3 runs (18 atoms, 36 k-points): from 13 s (bands at 17 k-points) to 36 s (bands at 102 k-points) on 16 vCPUs (AMD EPYC), summing to 64 s.", "r²SCAN+SOC single point with band energies, 2 runs (18 atoms, 36 k-points, bands at 163 k-points): 2.0 to 5.1 min each on 16 vCPUs (Intel Xeon).", "BoltzTraP2, band interpolation and Boltzmann transport, 3 runs (18 atoms, 20 bands): from 12 s (231 irreducible k-points) to 16 s (423 irreducible k-points) on 4 vCPUs (AMD EPYC), summing to 43 s.", "BoltzTraP2, band interpolation and search for valleys (18 atoms, 20 bands, 103 irreducible k-points): 2 s on 4 vCPUs (Intel Xeon).", "Together these used 2.2 vCPU-hours."]}}